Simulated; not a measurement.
{"formula": "Hf2MoCo", "space_group": "Fm-3m", "property": "altermagnetism and spin splitting", "method": {"name": "r²SCAN", "program": "dft", "known_error": "Its classing of a given order agreed with a second analysis for all 137 antiferromagnets in our tests, so it is as sure as the calculated order and structure."}, "notes": ["In the calculated order, spins are opposed in half of the Co–Co pairs at 4.57 Å and in all at 6.46 Å. The real crystal's pattern can be another.", "The values leave out spin–orbit coupling.", "The remaining notes are on the crystal's structure and ground state.", "r²SCAN puts the magnetic metals Cr, Fe and Co too low in energy beside many of their compounds, so one that has been made can seem unstable, most of all where that element is among its competing phases.", "r²SCAN can give a metal moments that are too large, or that the real one lacks, and can choose the wrong order."], "structure": {"cell": {"a": 6.46}, "sites": [["Hf", "8c", 0.25, 0.25, 0.25], ["Mo", "4a", 0, 0, 0], ["Co", "4b", 0.5, 0.5, 0.5]], "relaxed_in": "r²SCAN", "starting_structure": "a calculated one from the Alexandria database"}, "values": {"is_altermagnet": false, "largest_spin_moment_within_a_sphere_μB": 1.04}, "ground_state": {"method": "r²SCAN", "program": "dft", "energy_above_hull_meV_per_atom": 133, "magnetic_order": "antiferromagnetic"}, "notes_on_the_results": {"notes": ["It isn't an altermagnet, since a translation takes one spin's atoms to the other's, which makes the two spins' bands the same at every k-point. None of the orders that were searched is one."]}}